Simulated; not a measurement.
{"formula": "Fe6BC", "space_group": "Pmc2_1", "property": "electric field gradients and quadrupole couplings", "method": {"name": "r²SCAN", "program": "dft", "known_error": "In our tests on 74 crystals, none a known magnet or with a U, 83 quadrupole couplings lay typically 10% from the measured ones, but small ones can be far off, and in four salts with nearly degenerate d orbitals Fe's Mössbauer splittings were mostly 1.6 to 3 times too large."}, "notes": ["The gradients are for atoms at rest. Vzz is the tensor's principal value of largest size. A coupling is the size of eQVzz/h, for the isotope's tabulated quadrupole moment Q (Stone, IAEA, INDC(NDS)-0833, 2021). A site's number counts its element's sites in the structure's order.", "The gradients are those of the magnetic state, whose order, uneven filling of the orbitals or slight distortion can give a site a gradient or an asymmetry that the structure's symmetry forbids. Where it makes a site's atoms differ, the largest is given. An NQR line leaves out the hyperfine field of that order, which would split it.", "The remaining notes are on the crystal's structure and ground state.", "r²SCAN puts the magnetic metals Cr, Fe and Co too low in energy beside many of their compounds, so one that has been made can seem unstable, most of all where that element is among its competing phases.", "r²SCAN can give a metal moments that are too large, or that the real one lacks, and can choose the wrong order."], "caution": "Some of these results are doubtful; see the notes after them.", "values": {"sites": {"Fe1": {"Vzz_1e21_V_per_m2": 2.38, "asymmetry": 0.14}, "Fe2": {"Vzz_1e21_V_per_m2": 3.06, "asymmetry": 0.6}, "Fe3": {"Vzz_1e21_V_per_m2": 0.44, "asymmetry": 0.87}, "Fe4": {"Vzz_1e21_V_per_m2": 2.04, "asymmetry": 0.17}, "B": {"Vzz_1e21_V_per_m2": 0.4, "asymmetry": 0.9, "Vzz_axis": "at 71° to its shortest bond (to Fe)", "isotope": "11B", "quadrupole_coupling_size_MHz": 0.395, "highest_NQR_line_MHz": 0.223}, "C": {"Vzz_1e21_V_per_m2": -0.8, "asymmetry": 0.57}}}, "structure": {"cell": {"a": 6.602, "b": 4.418, "c": 5.339}, "sites": [["Fe", "2a", 0, 0.137, 0], ["Fe", "2b", 0.5, 0.4005, 0.0521], ["Fe", "4c", 0.1974, 0.401, 0.3423], ["Fe", "4c", 0.3124, 0.0916, 0.6908], ["B", "2a", 0, 0.3231, 0.6333], ["C", "2b", 0.5, 0.1839, 0.395]], "relaxed_in": "r²SCAN", "starting_structure": "a calculated one from the Materials Project"}, "ground_state": {"method": "r²SCAN", "program": "dft", "energy_above_hull_meV_per_atom": 97, "magnetic_order": "ferromagnetic"}, "notes_on_the_results": {"notes": ["By Löwdin's projections, B's p orbital along the axis of Vzz holds 0.99 electrons, and the two across it 1.01 each on average. These counts move charge from anions to cations, so they compare only between sites with like neighbours, and to about 0.03 electron. In our tests an imbalance of under 0.2 electron followed the gradient poorly.", "At Fe1, Fe2, Fe3, Fe4 and C, a coarser mesh of k-points may change the gradient by up to a quarter, or by 0.04 × 10²¹ V/m² where it is small.", "Where the asymmetry is near 1, Vzz's sign and axis say little."]}, "run_times": {"this_property": ["r²SCAN single point with electric field gradients, 2 runs (16 atoms, spin-polarised): 1.9 min (560 k-points) and 2.5 min (1,188 k-points) on 16 vCPUs.", "r²SCAN single point (16 atoms, 560 k-points, spin-polarised): 93 s on 16 vCPUs (AMD EPYC).", "Together these used 95 vCPU-minutes."]}}